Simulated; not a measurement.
{"formula": "MoSi2", "space_group": "I4/mmm", "property": "vacancy", "of": {"defect": "Mo vacancy", "charge": 0}, "method": {"name": "r²SCAN supercell, relaxed in a fixed cell", "program": "dft", "known_error": "In 25 pure metals the vacancy's energy was 0.3 eV from the measured one on average and up to 1.1 eV off; no alloy or metallic compound was checked, and of magnetic compounds only two oxides, whose O vacancies were 0.3 and 0.9 eV too high."}, "notes": ["It is in a supercell of 60 atoms that repeats every 10.1 Å.", "In the compound the chemical potential of Mo is at most its element's, and wherever it is lower, the vacancy costs less by as much."], "values": {"formation_energy_with_its_atom_put_in_its_element_eV": 3.92, "the_same_with_no_atom_moved_eV": 4.1, "element_as": "bcc Mo (space group Im-3m)", "change_of_net_moment_muB": 0.0}, "structure": {"cell": {"a": 3.202, "c": 7.819}, "sites": [["Mo", "2a", 0, 0, 0], ["Si", "4e", 0, 0, 0.3353]], "relaxed_in": "r²SCAN", "starting_structure": "a measured one from the Crystallography Open Database"}, "ground_state": {"method": "r²SCAN", "program": "dft", "energy_above_hull_meV_per_atom": 0, "magnetic_order": "none"}, "notes_on_the_results": {"notes": ["Relaxing moves the nearest atoms: 10 Si by 0.05 Å inwards on average.", "A learned potential (PET-OMat) gave DFT its first guess, and found no other low minimum by pushing the atoms around this vacancy."]}, "run_times": {"this_property": ["The learned potential PET-OMat, relaxations of a supercell with a vacancy (59 atoms, 1 defect position): 24 s on 16 vCPUs (Intel Xeon).", "r²SCAN relaxation in a fixed cell, 2 runs (3×3×3 k-mesh): 36 s (60 atoms, 4 steps) and 71 s (59 atoms, 5 steps) on 16 vCPUs.", "r²SCAN single point, 5 runs: from 8 s (59 atoms, 3×3×3 k-mesh) to 87 s (59 atoms, 200 k-points) on 16 vCPUs, summing to 3.6 min.", "r²SCAN single point (3 atoms, 540 k-points): 1 s on 4 vCPUs (AMD EPYC).", "Together these used 92 vCPU-minutes.", "Its runs, timed or not, include those on the perfect crystal, but not any shared ones behind its element's energy."]}}